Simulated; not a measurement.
{"formula": "RbLiAc2S4", "space_group": "Cmcm", "property": "band gap", "method": {"name": "HSE06, without phonons or spin–orbit coupling, but for the values that name the coupling", "program": "dft", "known_error": "In our tests on 150 semiconductors to which it gave 1 to 4 eV, HSE06 missed the measured gap by 0.3 eV on average, and was up to about 1 eV too narrow in ionic ones."}, "notes": ["HSE06's band edges were sought on its k-mesh, at points where the ground state's bands lie at or near their edges, and where its own levels pointed to a narrower gap. So a place that symmetry doesn't fix is usually taken from those bands, and is only rough.", "The change that spin–orbit coupling makes to the gap is from HSE06 made self-consistent with it.", "Coordinates of k are in the reciprocal axes of the conventional cell."], "values": {"band_gap_eV": 3.07, "gap_type": "indirect", "valence_top_at": "near k = (0, 1, 0.33)", "conduction_bottom_at": "zone-boundary point k = (0, 1, 0)", "least_direct_gap_eV": 3.11, "least_direct_gap_at": "near k = (0, 1, 0.22)", "band_gap_with_spin_orbit_eV": 3.08, "least_direct_gap_with_spin_orbit_eV": 3.11}, "structure": {"cell": {"a": 4.367, "b": 14.518, "c": 14.778}, "sites": [["Rb", "4c", 0, 0.1058, 0.25], ["Li", "4c", 0, 0.8329, 0.25], ["Ac", "8f", 0, 0.3665, 0.06], ["S", "4a", 0, 0, 0], ["S", "4c", 0, 0.4214, 0.25], ["S", "8f", 0, 0.2603, 0.6127]], "relaxed_in": "r²SCAN+rVV10", "starting_structure": "a calculated one from the Alexandria database"}, "ground_state": {"method": "r²SCAN+rVV10", "program": "dft", "energy_above_hull_meV_per_atom": 26, "band_gap_eV": 2.52, "band_gap_with_spin_orbit_eV": 2.52, "magnetic_order": "none"}, "notes_on_the_results": {"notes": ["At their nearest, the two edges' k-points lie 0.14 Å⁻¹ apart."]}, "run_times": {"this_property": ["HSE06 single point with band energies, 2 runs (16 atoms): 11 s (12 k-points, bands at 2 k-points) and 16 s (24 k-points, bands at 5 k-points) on 32 vCPUs (AMD EPYC).", "HSE06+SOC single point with band energies (16 atoms, 12 k-points, bands at 2 k-points): 19 min on 32 vCPUs (Intel Xeon).", "Together these used 10 vCPU-hours."]}}